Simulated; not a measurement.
{"formula": "In3GaAs4", "space_group": "P-43m", "property": "Seebeck coefficient against doping and temperature", "of": {"carriers": "electrons"}, "method": {"name": "Boltzmann equation at a constant relaxation time, on HSE06's bands with spin–orbit coupling, as our own script fitted them to its levels and r²SCAN's", "program": "The DFT code and BoltzTraP2 26.3.1", "known_error": "In our tests on 16 doped crystals with gaps under 1 eV in r²SCAN, it missed 66 measured coefficients by 20 μV/K in the median, and nine in ten by under 70."}, "notes": ["BoltzTraP2 interpolated the bands from 106 k-points that symmetry leaves distinct, and misses further points near the edges by about 1 meV.", "The undoped values hang on the gap, and the coefficient above all on the assumption that electrons and holes have the same relaxation time. At 300 and 600 K they hold only for a perfect crystal, since a real one's defects can outnumber so few carriers. At 300 K the coefficient can be tens of μV/K off, since the sums count no state over 18 kT from the Fermi level.", "Each mass is that of one parabolic band with as many electrons and the same conductivity or Seebeck coefficient. Those are of the electrons alone, and count the undoped crystal's own among them.", "While one sign of carrier conducts, the coefficient depends on how the relaxation time changes with energy, and not on its length. The second set of values has scattering in proportion to the density of states, which in doped crystals missed measurements by more, nearly always falling short, and sometimes had the wrong sign.", "Doping only moves the Fermi level in the static crystal's bands, which is crude at 10²¹ per cm³. Phonon drag and polarons are left out, and whether the crystal can be so doped or so heated isn't calculated."], "caution": "Some of these results are doubtful; see the notes after them.", "values": {"net_doping_per_cm3": [1e+18, 1e+19, 1e+20, 1e+21], "seebeck_coefficient_microvolt_per_K": {"300 K": [-104, -34, null, null], "600 K": [-181, -68, null, null], "900 K": [-214, -104, null, null]}, "seebeck_coefficient_with_scattering_by_density_of_states_microvolt_per_K": {"300 K": [-54, -4, null, null], "600 K": [-113, -13, null, null], "900 K": [-150, -28, null, null]}, "conductivity_over_relaxation_time_1e18_per_ohm_m_s": {"300 K": [0.61, 3.8, null, null], "600 K": [0.54, 3.6, null, null], "900 K": [0.55, 3.4, null, null]}, "undoped_seebeck_coefficient_microvolt_per_K": {"300 K": -654, "600 K": -314, "900 K": -203}, "undoped_seebeck_coefficient_with_scattering_by_density_of_states_microvolt_per_K": {"300 K": -749, "600 K": -349, "900 K": -220}, "undoped_conductivity_over_relaxation_time_1e18_per_ohm_m_s": {"300 K": 0.00012, "600 K": 0.032, "900 K": 0.25}, "undoped_carriers_of_each_sign_per_cm3": {"300 K": 150000000000000.0, "600 K": 4.9e+16, "900 K": 4.6e+17}, "fermi_level_above_the_conduction_band_bottom_eV": {"300 K": [0.09, 0.32, null, null], "600 K": [0.06, 0.31, null, null], "900 K": [0.02, 0.28, null, null]}, "conductivity_mass_in_electron_masses": {"300 K": [0.046, 0.074, null, null], "600 K": [0.052, 0.077, null, null], "900 K": [0.06, 0.082, null, null]}, "seebeck_mass_in_electron_masses": {"300 K": [0.038, 0.053, null, null], "600 K": [0.041, 0.054, null, null], "900 K": [0.046, 0.058, null, null]}, "highest_power_factor_over_relaxation_time_1e10_W_per_m_K2_s": {"300 K": 0.68, "600 K": 1.9, "900 K": 4.3}, "doping_at_that_power_factor_per_cm3": {"300 K": 6e+17, "600 K": 2e+18, "900 K": 3e+19}, "seebeck_coefficient_at_that_power_factor_microvolt_per_K": {"300 K": -134, "600 K": -129, "900 K": -74}, "with_a_coefficient_of_at_least_100_microvolt_per_K": {"highest_power_factor_over_relaxation_time_1e10_W_per_m_K2_s": {"900 K": 3.7}, "doping_at_that_power_factor_per_cm3": {"900 K": 1e+19}, "seebeck_coefficient_at_that_power_factor_microvolt_per_K": {"900 K": -101}}, "gap_of_these_bands_eV": 0.48}, "structure": {"cell": {"a": 5.973}, "sites": [["In", "3c", 0, 0.5, 0.5], ["Ga", "1a", 0, 0, 0], ["As", "4e", 0.2395, 0.2395, 0.2395]], "relaxed_in": "r²SCAN+rVV10", "starting_structure": "an ordered model of a disordered alloy, made by putting other elements into a structure from the Materials Project or the Crystallography Open Database and relaxing it with the learned potential PET-OMat"}, "ground_state": {"method": "r²SCAN+rVV10", "program": "dft", "energy_above_hull_meV_per_atom": 15, "magnetic_order": "none"}, "notes_on_the_results": {"notes": ["The bands are r²SCAN's, corrected by a fit to HSE06's own levels at 34 k-points. Near the edges the fit misses a point that is left out of it by about 1 meV, on average.", "The bands have a gap of 0.48 eV, against a gap of 0.18 eV in r²SCAN with spin–orbit coupling. HSE06 was made self-consistent on a thin k-mesh, which can widen a narrow gap by about 0.05 eV.", "Within 0.3 eV of their bottom, the conduction bands have minima at Γ (one valley).", "The undoped crystal's own electrons and holes change the coefficient by 10 μV/K or more up to 10¹⁸ per cm³ at 900 K, and the second set's often at heavier doping and lower temperature too. Those values hang on the gap, and on giving electrons and holes the same relaxation time.", "A null Seebeck coefficient at one doping is where the Fermi level would lie over 0.5 eV beyond the gap, which wasn't calculated.", "The highest power factor is sought among the dopings of 10¹⁷ to 10²¹ per cm³ that give the coefficient the carriers' own sign, and leave the Fermi level within 0.5 eV of the gap. At 900 K it is still rising at one of those limits. At 900 K its coefficient is under 100 μV/K in size, so the carriers' own conduction of heat would leave a poor thermoelectric.", "The remaining notes are on the crystal's structure and ground state.", "In r²SCAN+rVV10, a gap as narrow as this crystal's is often half the real one, or less."]}, "run_times": {"this_property": ["r²SCAN single point, 2 runs (8 atoms): 9 s (54 k-points) and 15 s (256 k-points) on 4 vCPUs (Intel Xeon).", "r²SCAN single point with band energies, 3 runs (8 atoms, 108 k-points): from 10 s (bands at 3 k-points) to 16 s (bands at 51 k-points) on 4 vCPUs, summing to 38 s.", "r²SCAN+SOC single point with band energies, 3 runs (8 atoms, 5×5×5 k-mesh): from 11 s (bands at 19 k-points) to 27 s (bands at 59 k-points) on 16 vCPUs, summing to 58 s.", "r²SCAN+SOC single point with band energies, 3 runs (8 atoms, 5×5×5 k-mesh): from 17 s to 18 s (both of those: bands at 4 k-points) on 4 vCPUs (AMD EPYC), summing to 53 s.", "Gaussian-process model of a hybrid's correction to the bands, 3 runs: 1 to 2 s each on 4 vCPUs (AMD EPYC), summing to 5 s.", "HSE06+SOC single point with band energies, 2 runs (8 atoms, 3×3×3 k-mesh, light settings): 3.2 min (bands at 18 k-points) and 3.4 min (bands at 12 k-points) on 16 vCPUs (AMD EPYC).", "BoltzTraP2, band interpolation and Boltzmann transport (8 atoms, 16 bands, 106 irreducible k-points): 10 s on 4 vCPUs (AMD EPYC).", "BoltzTraP2, band interpolation and search for valleys (8 atoms, 16 bands, 106 irreducible k-points): 7 s on 4 vCPUs (AMD EPYC).", "Together these used 2.2 vCPU-hours."]}}